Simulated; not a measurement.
{"fragment": "TaCp", "formula": "TaC5H5", "covered_by": "Si*, 24 in the cell, or 15.7 a nm²", "abbreviations": {"Cp": "cyclopentadienyl, C5H5"}, "face": "TaSi₂(10-12)", "about": "Part of a network of reactions for the thermal atomic layer deposition of TaSi2 on itself. The slab was cut from the crystal at rev-vdW-DF2's lattice (a = 4.800, c = 6.586 Å), and is 7.6 Å thick, with its lowest 52% of atoms held and Si outermost. In rev-vdW-DF2 it had the lowest surface energy of 24 endings of 6 low-index faces that aren't polar, each in its smallest cell, at chemical potentials midway between those of the film's equilibria with its two neighbouring solids. In rev-vdW-DF2's tests of this slab with Cl, CO and an adatom, a finer k-mesh than the energies' moved an energy of adsorption by up to 0.009 eV (0.6%), a wider cell (where the site was the same) by 0.01 eV (0.7%), and more held layers by 0.06 eV (3.8%), where the percentages are of those energies' mean size.", "method": "Plane-wave PAW DFT in our DFT code. rev-vdW-DF2 made the structures and vibrations, from starts that learned potentials proposed, and r²SCAN+rVV10, optB88-vdW and RPBE are single points on those structures. optB88-vdW is close kin to rev-vdW-DF2, so their agreement shows little. RPBE has no dispersion, so it binds large fragments too weakly, to the slab and to each other. A star marks what is adsorbed. Energies are electronic, with no zero-point energy unless they say so. PET-MAD ran with D3 dispersion. The slab is Ta27Si60, with its lowest 45 atoms held, in a cell of 1.53 nm² by 27.5 Å, with a dipole correction. Its k-mesh is 2×2 shifted for structures and 3×3 shifted for energies, which are extrapolated from a Gaussian smearing of 0.2 eV. Each energy had a search for lower electronic states. rev-vdW-DF2's also tested for a magnet, and the other methods have spin only where it found one. In a bond or a structure the slab's atoms are marked (s) and the layer's (l), and z is from the slab's highest atom under the layer alone. Atoms count as bonded within 1.22 times the sum of their covalent radii plus 0.1 Å, and hollows of different stacking aren't told apart. Wavenumbers are with the slab held still, so by the reduced mass the stretch of a bond to one of its atoms is too low, by up to about half where that atom is much the lighter. The layer is held still too, so the stretch of a heavy atom's bond to one of its light atoms can be several times too low. The layer serves as the surface. Its atoms stay near their places in the lowest arrangement found in which all touch the slab, and none of the slab's moves by over about 1.8 Å. Each energy is taken against that layer alone. Whatever the equation names is added to the whole layer. Whether such a layer would form, or last at a process's temperature, isn't tested here.", "the_layer_alone_in_rev-vdW-DF2": {"copies_by_their_bonds": {"Si to 1 Si": 7, "Si to 1 Si and 1 Ta": 4, "Si to 2 Si and 1 Ta": 4, "Si to 3 Si and 1 Ta": 3, "no bond to the slab": 2, "Si to 1 Si and 2 Ta": 2, "Si to 3 Si and 2 Ta": 1, "Si to 2 Si and 2 Ta": 1}, "contacts_of_bonding_length_between_copies": {"Si–Si": 36}, "it_rebuilds_the_face": "It moves atoms of the slab by up to about 1.6 Å."}, "known_errors": ["Against 9 binding energies of H, O and small molecules on Ru, Rh and Ir, derived from measurements, the mean absolute error was 0.33 eV (29% of the mean size) in rev-vdW-DF2, 0.49 (43%) in r²SCAN+rVV10, 0.33 (29%) in optB88-vdW and 0.29 (25%) in RPBE. In rev-vdW-DF2, all of them were too strong. RPBE's error is mostly that of NH₃ and two alkanes, which it binds too weakly or not at all. In rev-vdW-DF2, 7 differences between them of over 0.2 eV (0.61 on average) were 25% off, and 100% had the right sign. So rev-vdW-DF2 missed our pass mark (0.2 eV and 25%, with differences under 50% off and 85% right in sign). Trends between faces are barely tested. No measured case had a halogen, a precursor or a large ligand, or was on Mo or a compound.", "In all 26 whole reactions that were checked against tabulated enthalpies (of metal halides, carbonyls and RuO₄), all four methods put the way from the gaseous precursor to the film too far uphill, by a mean 1.6 to 1.9 eV a molecule (47% to 57% of the mean size). Their spread doesn't show this error, and how it's shared among the steps is unknown.", "That check is of clean faces. Among spectators only two values were checked, water's binding among O on Ru and CO's barrier to burning among O on Rh (with 0.44 of a layer, against the measured 0.5), and the mean absolute error was 0.18 eV (20% of the mean size) in rev-vdW-DF2, 0.33 (37%) in r²SCAN+rVV10, 0.18 (21%) in optB88-vdW and 0.27 (30%) in RPBE. These are too few for a pass.", "A lower arrangement may exist. A fragment that is no step's reactant has seldom had such a start.", "Of 161 random states and tops on covered faces, a search twice as long from another seed found one lower by over 0.1 eV for 29 (18%), by 1.12 eV at most, and only a higher one for 25. It found one for 1 of the 2 that had none.", "In 14 random cases with no spin in the narrower cells, VASP's r²SCAN+rVV10 gave the saddles' heights over their two ends within 0.008 eV of this program's on average (1.0% of their mean size), and 0.04 eV at worst."], "search": "The learned potential PET-MAD relaxed 112 starts, and then 96 changes to the lowest. Another learned potential relaxed the lowest again, with more starts. DFT relaxed 5 of the proposed structures.", "reaction": "Ta(solid) + 5 CH4(g) → Ta(Cp)* + 7.5 H2(g)", "its_energy_eV": {"covered": {"rev-vdW-DF2": 3.41, "r²SCAN+rVV10": 3.92, "optB88-vdW": 3.65, "RPBE": 4.71, "range": "1.30 eV, 33% of their mean size (0.51 eV without RPBE)", "signs": "agree"}, "clean": {"rev-vdW-DF2": 3.59, "r²SCAN+rVV10": 4.03, "optB88-vdW": 3.64, "RPBE": 4.71}}, "rise_from_the_clean_face_eV": {"rev-vdW-DF2": -0.18, "r²SCAN+rVV10": -0.12, "optB88-vdW": 0.01, "RPBE": -0.01, "range": "0.19 eV, of values near zero (0.19 eV without RPBE)", "signs": "too near zero to tell"}, "in_rev-vdW-DF2": {"bonded": "Ta to 6 Si", "bonded_on_the_clean_face": "Ta to 5 Si and 2 Ta", "bonds_to_the_slab_Å": {"Ta1–Si(l)": [2.58, 2.59, 2.59, 2.75, 2.79], "Ta1–Si(s)": [2.73]}, "own_bonds_Å": {"Ta1–C2": 2.37, "Ta1–C4": 2.39, "C2–C4": 1.43, "Ta1–C6": 2.43, "C4–C6": 1.43, "Ta1–C8": 2.42, "C6–C8": 1.42, "Ta1–C10": 2.39, "C2–C10": 1.43, "C8–C10": 1.43}, "bader_charge_e": 0.81, "bader_charges_e": {"Ta1": 1.21, "C2": -0.15, "C4": -0.16, "C6": -0.13, "C8": -0.14, "C10": -0.15}, "work_function_eV": {"the_layer_alone": 4.69, "with_it": 4.3}, "wavenumbers_cm-1": "55 70 78 119 141 164 308 322 336 589 596 797 804 811 821 823 878 891 992 994 1043 1047 1102 1240 1345 1349 1407 1408 3121 3128 3137 3142 3150", "structure_Å": "Ta1 0.00 0.00 2.05; C2 0.24 -0.69 4.31; H3 0.64 -1.67 4.56; C4 -1.14 -0.37 4.11; H5 -1.98 -1.07 4.15; C6 -1.24 1.03 3.86; H7 -2.16 1.59 3.71; C8 0.07 1.57 3.88; H9 0.34 2.62 3.73; C10 0.99 0.51 4.16; H11 2.07 0.62 4.27; Si(s) 0.53 -0.87 -0.49; Si(l) 2.41 -0.47 1.28; Si(l) 1.20 2.15 0.80; Si(l) -2.00 1.01 0.74; Si(l) 0.33 -2.52 1.51; Si(l) -1.82 -1.58 0.65"}, "doubts": ["Some of these results are doubtful; see the notes after them."], "notes_on_the_results": {"doubts": ["Ta(Cp)* moves an atom of the slab or the layer by 1.5 Å, so it doesn't simply lie on the face as that was cut.", "The layer itself may not last. In rev-vdW-DF2 a structure of it in which a copy rose out of contact with the slab lay 0.34 eV lower, and was set aside."]}, "run_times": ["a search for a fragment's layers with the learned potential PET-MAD (120 atoms): 3,167 s on 16 vCPUs (AMD EPYC).", "anneals by molecular dynamics, and relaxations with a learned potential, and not DFT (111 atoms): 125 s on one shared H100.", "relaxations with a learned potential, and not DFT, 2 runs (111 to 122 atoms): 2 to 40 s each on one shared H100.", "rev-vdW-DF2 relaxation of a slab in our DFT code, 10 runs (111 to 122 atoms): 98 to 1,314 s each on 16 vCPUs (AMD EPYC, Intel Xeon).", "rev-vdW-DF2 single point on a slab in our DFT code, with a search for lower electronic states, 4 runs (111 to 122 atoms): 49 to 1,447 s each on 16 vCPUs (AMD EPYC, Intel Xeon).", "a search for a fragment's poses with the learned potential PET-MAD (122 atoms): 902 s on 16 vCPUs (AMD EPYC).", "r²SCAN+rVV10 single point on a slab in our DFT code, with a search for lower electronic states, 2 runs (111 to 122 atoms): 273 to 284 s each on 16 vCPUs (AMD EPYC).", "optB88-vdW single point on a slab in our DFT code, with a search for lower electronic states, 2 runs (111 to 122 atoms): 98 to 129 s each on 16 vCPUs (AMD EPYC, Intel Xeon).", "RPBE single point on a slab in our DFT code, with a search for lower electronic states, 2 runs (111 to 122 atoms): 122 to 271 s each on 16 vCPUs (AMD EPYC, Intel Xeon).", "rev-vdW-DF2 force constants of an adsorbate by finite differences in our DFT code, 2 runs (122 atoms): 1,002 to 2,884 s each on 16 vCPUs (AMD EPYC, Intel Xeon)."]}